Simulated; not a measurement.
{"formula": "Rb2TiI2Cl4", "space_group": "I4/mmm", "property": "band gap", "method": {"name": "HSE06, without phonons or spin–orbit coupling, but for the values that name the coupling", "program": "dft", "known_error": "We have no test on such crystals, and in our tests on other compounds of early transition metals HSE06 was usually wider than the measured gap, mostly an edge of absorption, by 0.4 to 1.0 eV."}, "notes": ["The change that spin–orbit coupling makes to the gap is from HSE06 made self-consistent with it.", "Coordinates of k are in the reciprocal axes of the conventional cell."], "values": {"band_gap_eV": 2.41, "gap_type": "indirect, but nearly direct", "valence_top_at": "Γ", "conduction_bottom_at": "zone-boundary point k = (0.5, 0.5, 0)", "least_direct_gap_eV": 2.43, "least_direct_gap_at": "Γ", "band_gap_with_spin_orbit_eV": 2.16, "least_direct_gap_with_spin_orbit_eV": 2.18}, "structure": {"cell": {"a": 7.419, "c": 10.338}, "sites": [["Rb", "4d", 0, 0.5, 0.25], ["Ti", "2a", 0, 0, 0], ["I", "4e", 0, 0, 0.2691], ["Cl", "8h", 0.2224, 0.2224, 0]], "relaxed_in": "r²SCAN+rVV10", "starting_structure": "a calculated one, made by putting other elements into a structure from the Materials Project or the Crystallography Open Database and relaxing it with the learned potential PET-OMat"}, "ground_state": {"method": "r²SCAN+rVV10", "program": "dft", "energy_above_hull_meV_per_atom": 18, "band_gap_eV": 1.54, "band_gap_with_spin_orbit_eV": 1.32, "magnetic_order": "none"}, "run_times": {"this_property": ["HSE06 single point with band energies (9 atoms, 3×3×3 k-mesh, bands at 5 k-points): 16 s on 16 vCPUs (Intel Xeon).", "HSE06 single point (9 atoms, 16 k-points): 10 s on 16 vCPUs (Intel Xeon).", "HSE06+SOC single point (9 atoms, 16 k-points): 50 s on 16 vCPUs (Intel Xeon).", "Together these used 20 vCPU-minutes."]}}